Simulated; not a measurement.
{"formula": "C9H8N3O5SV", "space_group": "P2_1/m", "property": "relaxed structure and formation energy", "method": {"name": "r²SCAN+rVV10", "program": "dft", "known_error": "On molecular and organic crystals with hydrogen in our tests, none with a Hubbard U, it put 14 formation energies 0.1 eV per atom below their measured enthalpies, and made volumes 5% too small, on average. Its competing phases and elements may have used any of our builds. Put on one zero, their energies agreed within 0.13 meV per atom in nine of ten, but about one magnetic run in fifty ended in another state."}, "notes": ["The hull is built from a list of measured and predicted phases of these elements, in the same method. Most of those were relaxed by a learned potential and then loosely by DFT, which in a few left the potential's cell as it was.", "In our tests the cohesive energies of 22 transition metals missed by 0.4 eV per atom on average, and a compound carries its elements' errors in proportion.", "The formation energy leaves out zero-point energy, which matters with so much hydrogen.", "The cohesive energy is relative to free atoms, and not to free molecules.", "An organic compound can lie far above the hull and still keep, since its bonds change only over high barriers.", "The groups are judged by their atoms' distances, and leave out bonds to metals.", "A label such as C1 counts that element's sites, in the structure's order.", "The formation energy is relative to bcc V, graphite, O₂ molecules, N₂ molecules, H₂ molecules and orthorhombic S₈.", "Our list of phases has no other structure of this formula, so none was compared."], "caution": "Some of these results are doubtful; see the notes after them.", "values": {"formation_energy_eV_per_atom": -0.469, "energy_above_hull_meV_per_atom": 257, "cohesive_energy_eV_per_atom": 5.09, "band_gap_eV": 0.96, "gap_is_direct": true, "least_direct_gap_eV": 0.96, "density_g_per_cm3": 1.93, "volume_Å3_per_atom": 10.25, "magnetic_order": "none", "covalent_groups_of_non_metals_per_formula_unit": {"C9H6N3O2S": 1, "H2O": 1}, "dimensions_of_bonding": 0, "is_polar": false, "nearest_neighbours_Å": {"O–H": 0.99, "C–H": 1.08, "N–N": 1.3, "C–O": 1.31, "C–N": 1.34, "V–O": 1.62, "C–S": 1.71}, "neighbours": {"V": "3 O (2 at 1.62 and 1 at 1.93 Å, the nearest two 111° apart) and 2 N at 2.07 and 2.16 Å", "C1, C8 and C9": "1 H at 1.08 Å and 2 C at 1.36 to 1.43 Å (C–C–C 118 to 121°)", "C2 and C4": "1 O at 1.31 to 1.32 Å and 2 C at 1.39 to 1.43 Å", "C3": "1 H at 1.08 Å, 1 N at 1.36 Å and 1 C at 1.37 Å (N–C–C 114°)", "C5": "1 N at 1.34 Å and 2 C at 1.41 and 1.43 Å", "C6": "1 H at 1.08 Å, 1 C at 1.37 Å and 1 S at 1.71 Å (C–C–S 111°)", "C7": "2 N at 1.34 and 1.35 Å (122° apart) and 1 S at 1.71 Å", "O1": "2 H at 0.99 Å (105° apart)", "O2": "1 C at 1.31 Å and 1 V at 1.93 Å (C–O–V 122°)", "O3": "1 H at 1.03 Å and 1 C at 1.32 Å", "O4": "1 V at 1.62 Å", "N1": "2 C at 1.34 and 1.36 Å (112° apart) and 1 V at 2.07 Å", "N2": "1 N at 1.30 Å, 1 C at 1.34 Å (N–N–C 122°) and 1 V at 2.16 Å", "N3": "1 N at 1.30 Å and 1 C at 1.35 Å (N–N–C 108°)", "H1, H3, H4, H5 and H6": "1 C at 1.08 Å", "H2": "1 O at 1.03 Å, facing 1 O at 1.49 Å (O–H···O 172°)", "H7": "1 O at 0.99 Å, facing 1 O at 1.65 Å (O–H···O 173°)", "S": "2 C at 1.71 Å (90° apart)"}, "lowest_mixture_of_other_formulas": [{"formula": "C", "share_of_atoms": 0.317}, {"formula": "(NH4)2SO4", "space_group": "Pna2_1", "share_of_atoms": 0.291, "formation_energy_eV_per_atom": -0.92, "structure_is_from": "the Materials Project"}, {"formula": "NH4CH2O2N", "space_group": "Ibam", "share_of_atoms": 0.184, "formation_energy_eV_per_atom": -0.731, "structure_is_from": "the Materials Project"}, {"formula": "V3O5(OH)", "space_group": "P2_1/c", "share_of_atoms": 0.123, "formation_energy_eV_per_atom": -2.485, "structure_is_by_analogy": true}, {"formula": "(NH4)2S5", "space_group": "P2_1/c", "share_of_atoms": 0.053, "formation_energy_eV_per_atom": -0.3, "structure_is_from": "the Materials Project"}, {"formula": "N2", "space_group": "P4_2/mnm", "share_of_atoms": 0.032, "formation_energy_eV_per_atom": -0.047, "structure_is_from": "the Materials Project"}], "energy_above_that_mixture_meV_per_atom": 257}, "structure": {"cell": {"a": 6.76, "b": 6.575, "c": 12.482, "beta": 93.68}, "sites": [["V", "2e", 0.2438, 0.25, 0.2389], ["C", "2e", 0.2833, 0.25, 0.9067], ["C", "2e", 0.3199, 0.25, 0.0175], ["C", "2e", 0.4583, 0.25, 0.4702], ["C", "2e", 0.4459, 0.25, 0.8425], ["C", "2e", 0.5208, 0.25, 0.0619], ["C", "2e", 0.6399, 0.25, 0.5248], ["C", "2e", 0.6525, 0.25, 0.3318], ["C", "2e", 0.6454, 0.25, 0.888], ["C", "2e", 0.6834, 0.25, -0.0036], ["O", "2e", 0.0822, 0.25, 0.6483], ["O", "2e", 0.1807, 0.25, 0.0859], ["O", "2e", 0.4269, 0.25, 0.7367], ["O", "4f", 0.1347, 0.0471, 0.2799], ["N", "2e", 0.466, 0.25, 0.3614], ["N", "2e", 0.528, 0.25, 0.1696], ["N", "2e", 0.6944, 0.25, 0.2271], ["H", "2e", 0.1328, 0.25, 0.8712], ["H", "2e", 0.2816, 0.25, 0.7063], ["H", "2e", 0.3164, 0.25, 0.5058], ["H", "2e", 0.6705, 0.25, 0.6106], ["H", "2e", 0.7626, 0.25, 0.833], ["H", "2e", 0.8332, 0.25, 0.0331], ["H", "4f", 0.0072, 0.1309, 0.6722], ["S", "2e", 0.8264, 0.25, 0.4379]], "relaxed_in": "r²SCAN+rVV10", "before_relaxation": {"source": "a measured one from the Crystallography Open Database", "space_group": "P2_1/m", "cell": {"a": 6.814, "b": 6.809, "c": 12.68, "beta": 92.99}, "sites": [["V", "2e", 0.2474, 0.25, 0.2482], ["C", "2e", 0.3006, 0.25, 0.9219], ["C", "2e", 0.3329, 0.25, 0.0312], ["C", "2e", 0.4511, 0.25, 0.4785], ["C", "2e", 0.4621, 0.25, 0.8605], ["C", "2e", 0.5292, 0.25, 0.0751], ["C", "2e", 0.6278, 0.25, 0.5312], ["C", "2e", 0.6469, 0.25, 0.3432], ["C", "2e", 0.6587, 0.25, 0.905], ["C", "2e", 0.692, 0.25, 0.0117], ["O", "2e", 0.1007, 0.25, 0.665], ["O", "2e", 0.1888, 0.25, 0.0961], ["O", "2e", 0.4475, 0.25, 0.7556], ["O", "4f", 0.1346, 0.0556, 0.2861], ["N", "2e", 0.4616, 0.25, 0.3704], ["N", "2e", 0.5325, 0.25, 0.1815], ["N", "2e", 0.6956, 0.25, 0.2387], ["H", "2e", 0.1737, 0.25, 0.8911], ["H", "2e", 0.3313, 0.25, 0.7354], ["H", "2e", 0.3329, 0.25, 0.512], ["H", "2e", 0.6457, 0.25, 0.6044], ["H", "2e", 0.7639, 0.25, 0.8612], ["H", "2e", 0.8193, 0.25, 0.0419], ["H", "4f", 0.041, 0.164, 0.682], ["S", "2e", 0.8153, 0.25, 0.4465]]}}, "measured": ["The calculation began from the structure of COD 7021120 (Dalton transactions, 2013, doi:10.1039/c2dt32810k)."], "notes_on_the_results": {"notes": ["DFT reaches this structure both by itself and after a learned potential has taken the relaxation's first steps. No distortion of lower symmetry was looked for, except any that an order of spins or orbitals brings, so the crystal may be unstable against one.", "Its volume ends 6% smaller than in the measured structure from which it began. The calculation leaves out thermal and zero-point expansion.", "The strongest bonds, judged by their lengths, form separate VC₉O₄N₃H₆S and H₂O groups, and the shortest contact between those is O–H at 1.49 Å. Between atoms other than H it is O–O at 2.51 Å.", "No lower state came from starting with parallel spins.", "The band gap is direct, at Γ.", "In our tests on crystals of molecules, so narrow a gap in r²SCAN+rVV10 was typically 25 to 40% narrower than HSE06's."]}, "run_times": {"relaxation_and_ground_state": ["The learned potential PET-OMat, first guess at the structure, which DFT may not use (54 atoms): 33 s on 4 vCPUs (AMD EPYC).", "r²SCAN+rVV10 single point, 6 runs (54 atoms): from 11 s (24 k-points, light settings) to 26 s (96 k-points) on 16 vCPUs, summing to 1.8 min.", "r²SCAN+rVV10 relaxation, 5 runs (54 atoms): from 16 s (18 k-points, 3 steps) to 47 s (36 k-points, 6 steps) on 16 vCPUs, summing to 2.5 min.", "r²SCAN+rVV10 single point with band energies, 2 runs (54 atoms, 48 k-points): 16 s (bands at 5 k-points) and 27 s (bands at 91 k-points) on 16 vCPUs (Intel Xeon).", "Together these used 83 vCPU-minutes."]}}